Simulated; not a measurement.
{"formula": "SrMgCuSn2", "space_group": "I-4m2", "property": "electric field gradients and quadrupole couplings", "method": {"name": "r²SCAN", "program": "dft", "known_error": "In our tests on 74 crystals, 83 quadrupole couplings of various elements lay typically 10% from the measured ones, and within 25% four times in five, though small ones can be far off."}, "notes": ["The gradients are for atoms at rest. Vzz is the tensor's principal value of largest size. A coupling is the size of eQVzz/h, for the isotope's tabulated quadrupole moment Q (Stone, IAEA, INDC(NDS)-0833, 2021).", "Spin–orbit coupling is left out, which can move the gradients at and beside Sn. In our tests it moved some heavy elements' by next to nothing, and Bi's in Bi₂Se₃ by over half."], "caution": "Some of these results are doubtful; see the notes after them.", "values": {"sites": {"Sr": {"Vzz_1e21_V_per_m2": 1.6, "asymmetry": 0.0, "isotope": "87Sr", "quadrupole_coupling_size_MHz": 11.8, "highest_NQR_line_MHz": 1.97}, "Mg": {"Vzz_1e21_V_per_m2": -0.78, "asymmetry": 0.0, "isotope": "25Mg", "quadrupole_coupling_size_MHz": 3.76, "highest_NQR_line_MHz": 1.13}, "Cu": {"Vzz_1e21_V_per_m2": -0.81, "asymmetry": 0.0, "Vzz_axis": "along c", "isotope": "63Cu", "quadrupole_coupling_size_MHz": 4.31, "highest_NQR_line_MHz": 2.16}, "Sn": {"Vzz_1e21_V_per_m2": -11.2, "asymmetry": 0.89}}}, "structure": {"cell": {"a": 4.559, "c": 12.02}, "sites": [["Sr", "2a", 0, 0, 0], ["Mg", "2c", 0, 0.5, 0.25], ["Cu", "2d", 0, 0.5, 0.75], ["Sn", "4e", 0, 0, 0.3812]], "relaxed_in": "r²SCAN", "starting_structure": "a calculated one from the Alexandria database"}, "ground_state": {"method": "r²SCAN", "program": "dft", "energy_above_hull_meV_per_atom": 47, "magnetic_order": "none"}, "notes_on_the_results": {"notes": ["By Löwdin's projections, Cu's d orbitals hold 9.79 electrons, and dxy + dx²−y² − (dxz + dyz)/2 − dz² is +0.02, with z along the axis of Vzz. These counts move charge from anions to cations, so they compare only between sites with like neighbours, and to about 0.03 electron. A positive imbalance makes Vzz more positive, but uneven p orbitals, which aren't counted, often outweigh it.", "At Sr, Mg and Sn, a coarser mesh of k-points may change the gradient by up to a quarter, or by 0.04 × 10²¹ V/m² where it is small.", "Where the asymmetry is near 1, Vzz's sign and axis say little."]}, "run_times": {"this_property": ["r²SCAN single point with electric field gradients, 2 runs (5 atoms): 28 s (1,600 k-points) and 48 s (3,200 k-points) on 4 vCPUs (AMD EPYC).", "r²SCAN single point (5 atoms, 800 k-points): 24 s on 4 vCPUs (AMD EPYC).", "Together these used 6.7 vCPU-minutes."]}}